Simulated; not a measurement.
{"formula": "ZnInGaO4", "space_group": "R3m", "property": "a dopant's or impurity's charge states, levels and formation energy", "of": {"defect": "Pt on Zn's site"}, "series": ["Guests on Zn's site in ZnInGaO4 (R3m)", "Pt on Zn's site in different crystals"], "results": {"r²SCAN": {"method": {"name": "r²SCAN supercell at one k-point, searched from several starting structures in PBEsol, corrected for its size, and set against HSE06's band edges, with the energies of the states that are stable or nearly so from a larger supercell of 175 atoms", "program": "VASP 6.6.1 for the supercells and the alignment of the band edges, and our DFT code for the host's permittivities, gap in HSE06 and competing phases, with our own scripts for the search, the relaxations and the size correction", "known_error": "As it's run here, against 33 measured levels of 4d and 5d metals on a site (21 in Si or Ge), this method was 0.18 eV off on average, or 14% of the gap (35% at worst), and mostly too high, where guessing mid-gap is 26% off. Any that it didn't find in the gap (5) count as at its edge. That passed our mark. The tests of the method as it's run here weren't blind: the calculation, and our rules for which values count, were refined after results on those cases had been seen, though nothing was fitted to them. Formation energies were checked only for 8 interstitial 3d metals in Si, and were 0.43 eV (16%) from measured ones on average, and mostly too low.", "formation_energies": "They are VASP's, all lowered by 0.07 eV, which is our DFT code's difference from it on single points at a charge of +1, each with its own elements. That is because VASP's PAW files here are lighter. At a charge of +3 the shifted energy still lies about 0.14 eV above our DFT code's."}, "values": {"host_band_gap_in_HSE06_eV": 3.03, "stable_charges": [3, 2, 1, 0], "further_charges_may_be_stable": true, "transition_levels": [{"charges": "+3/+2", "above_valence_band_eV": 0.48, "below_conduction_band_eV": 2.54}, {"charges": "+2/+1", "above_valence_band_eV": 1.37, "below_conduction_band_eV": 1.65}, {"charges": "+1/0", "above_valence_band_eV": 2.25, "below_conduction_band_eV": 0.78}], "formation_energy_with_fermi_level_at_valence_band_top_eV": {"+4": -1.31, "+3": -1.53, "+2": -1.05, "+1": 0.33, "0": 2.57}, "formation_energy_with_fermi_level_in_mid_gap_eV": 1.84, "growth_for_these_energies": {"favours_the_defect": "most", "chemical_potentials_from_elements_at_0_K_eV": {"Pt": 0.0, "Zn": -2.03}, "in_equilibrium_with": ["the phases into which the crystal would decompose, in its place", "elemental Pt", "solid Pt₂In₂O₇ from the Materials Project", "solid ZnO from the Materials Project", "solid In₂O₃ from the Materials Project"]}, "unpaired_electrons": {"+3": 1, "+2": 2, "+1": 1, "0": 0}, "capture_of_a_carrier": {"charge_before": 2, "captures": "electron", "zero_phonon_line_eV": 1.65, "relaxation_energy_eV": 1.0, "mean_phonon_energy_meV": 52, "huang_rhys_factor": null, "classical_barrier_to_nonradiative_capture_eV": 0.11, "emission_peak_if_radiative_eV": 0.65, "emission_width_at_300_K_eV": 0.61}}, "bader_charges": {"method": "Bader's partition of r²SCAN's density in our DFT code, on VASP's structures and spins, in units of e. They are usually much smaller than formal charges.", "by_the_cell's_charge": {"+3": {"guest": 1.66, "atom_that_it_replaces": 1.32, "nearest_neighbours": [{"element": "O", "count": 5, "mean_charge": -1.05, "in_the_perfect_crystal": -1.31}]}, "+2": {"guest": 1.45, "atom_that_it_replaces": 1.32, "nearest_neighbours": [{"element": "O", "count": 5, "mean_charge": -1.11, "in_the_perfect_crystal": -1.31}]}, "+1": {"guest": 1.18, "atom_that_it_replaces": 1.32, "nearest_neighbours": [{"element": "O", "count": 5, "mean_charge": -1.17, "in_the_perfect_crystal": -1.31}]}, "0": {"guest": 0.82, "atom_that_it_replaces": 1.32, "nearest_neighbours": [{"element": "O", "count": 4, "mean_charge": -1.2, "in_the_perfect_crystal": -1.32}]}}}, "second_code": {"method": "Our DFT code repeated the stable states in r²SCAN as single points on VASP's structures and spins, with its own PAW files and its own energies of the elements. It then searched each for a lower electronic state, with the spin free and the atoms held. The structures, the band edges, any change in a larger supercell and any hydrogen-like estimate are taken from the first calculation, so those aren't checked.", "levels_above_valence_band": {"(+3/+2)": {"VASP_eV": 0.48, "dft_eV": 0.57, "difference_as_percent_of_the_gap": 3.0}, "(+2/+1)": {"VASP_eV": 1.37, "dft_eV": 1.43, "difference_as_percent_of_the_gap": 1.7}, "(+1/0)": {"VASP_eV": 2.25, "dft_eV": 2.26, "difference_as_percent_of_the_gap": 0.4}}, "formation_energy_from_the_elements_in_mid_gap": {"VASP_eV": 3.94, "dft_eV": 3.87, "difference_as_percent": -1.9}, "search_by_charge": {"+3": "It found no state more than 0.05 eV lower.", "+2": "It found no state more than 0.05 eV lower.", "+1": "It found no state more than 0.05 eV lower.", "0": "It found no state more than 0.05 eV lower."}}, "g0w0": {"method": "Our DFT code ran G₀W₀ from r²SCAN, without spin–orbit coupling, on the host's own cell, with a k-mesh of 9×9×3, and on the defect's closed shells, with the supercell's 63 sites and one k-point. A closed shell's quasiparticle gives the level with the atoms held, and our own code corrects that for the cell's size, taking its charge as a point. VASP's energy of the relaxation that follows is added where an electron leaves, and subtracted where one arrives. A level that takes several electrons at once is the mean of its steps. These levels weren't converged in the cell's size or checked against measurements, and a d or f level can depend strongly on the functional from which G₀W₀ starts.", "host's_gap_eV": 3.63, "levels": {"(+1/0)": {"r²SCAN's_level_as_percent_of_HSE06's_gap": 74, "doubt": "Our DFT code warned of this quasiparticle, or it mixes several of r²SCAN's orbitals.", "G₀W₀'s_level_above_its_valence_band_eV": 2.42, "as_percent_of_its_gap": 67, "steps": [{"from_charge": 0, "to_charge": 1, "G₀W₀'s_level_with_the_atoms_held_eV": 1.44, "r²SCAN's_relaxation_energy_eV": 0.95, "change_in_a_larger_supercell_eV": 0.02}]}}}}, "HSE06": {"method": {"name": "HSE06 supercell at one k-point, with the atoms relaxed from where r²SCAN left them after a search in PBEsol, and corrected for its size, with r²SCAN's changes of energy in a larger supercell of 175 atoms", "program": "Our DFT code, after the semilocal runs in VASP 6.6.1, with our own scripts for the search, the relaxations and the size correction", "known_error": "As it's run here, against 33 measured levels of 4d and 5d metals on a site (21 in Si or Ge), this method was 0.12 eV off on average, or 10% of the gap (32% at worst), and mostly too high, where guessing mid-gap is 26% off. Any that it didn't find in the gap (6) count as at its edge. That passed our mark. The tests of the method as it's run here weren't blind: the calculation, and our rules for which values count, were refined after results on those cases had been seen, though nothing was fitted to them."}, "values": {"host_band_gap_eV": 3.06, "stable_charges": [3, 2, 1, 0], "further_charges_may_be_stable": true, "transition_levels": [{"charges": "+3/+2", "above_valence_band_eV": 0.32, "below_conduction_band_eV": 2.74}, {"charges": "+2/+1", "above_valence_band_eV": 1.24, "below_conduction_band_eV": 1.81}, {"charges": "+1/0", "above_valence_band_eV": 2.15, "below_conduction_band_eV": 0.91}], "capture_of_a_carrier": {"charge_before": 2, "captures": "electron", "zero_phonon_line_eV": 1.81, "relaxation_energy_eV": 1.05, "mean_phonon_energy_meV": 65, "huang_rhys_factor": 16.1, "classical_barrier_to_nonradiative_capture_eV": 0.14, "emission_peak_if_radiative_eV": 0.76, "emission_width_at_300_K_eV": 0.67}}}, "DD-RSH-CAM": {"method": {"name": "DD-RSH-CAM supercell at one k-point, with the atoms relaxed from where r²SCAN left them after a search in PBEsol, and corrected for its size, with r²SCAN's changes of energy in a larger supercell of 175 atoms", "program": "Our DFT code, after the semilocal runs in VASP 6.6.1, with our own scripts for the search, the relaxations and the size correction", "known_error": "As it's run here, against 31 measured levels of 4d and 5d metals on a site (21 in Si or Ge), this method was 0.17 eV off on average, or 13% of the gap (32% at worst), and mostly too high, where guessing mid-gap is 25% off. Any that it didn't find in the gap (6) count as at its edge. That passed our mark. It gave no value for 2 more. The tests of the method as it's run here weren't blind: the calculation, and our rules for which values count, were refined after results on those cases had been seen, though nothing was fitted to them."}, "values": {"host_band_gap_eV": 4.49, "stable_charges": [4, 3, 2, 1, 0], "further_charges_may_be_stable": true, "transition_levels": [{"charges": "+4/+3", "above_valence_band_eV": 0.33, "below_conduction_band_eV": 4.16}, {"charges": "+3/+2", "above_valence_band_eV": 1.08, "below_conduction_band_eV": 3.4}, {"charges": "+2/+1", "above_valence_band_eV": 2.18, "below_conduction_band_eV": 2.31}, {"charges": "+1/0", "above_valence_band_eV": 3.16, "below_conduction_band_eV": 1.33}], "capture_of_a_carrier": {"charge_before": 2, "captures": "electron", "zero_phonon_line_eV": 2.31, "relaxation_energy_eV": 1.18, "mean_phonon_energy_meV": 65, "huang_rhys_factor": 18.0, "classical_barrier_to_nonradiative_capture_eV": 0.27, "emission_peak_if_radiative_eV": 1.13, "emission_width_at_300_K_eV": 0.71}}}}, "agreement": "The functionals r²SCAN, HSE06 and DD-RSH-CAM agree that this defect can turn positive (a donor level), but not on its charges: in r²SCAN and HSE06 it is stable at a charge of +3, +2, +1 and 0; in DD-RSH-CAM at +4, +3, +2, +1 and 0. A level counts here however deep it is, and needn't dope the crystal. Further charges may be stable in each. Of the levels that can be compared, (+3/+2) differs most: r²SCAN, HSE06 and DD-RSH-CAM put it 16%, 10% and 24% of the way up their gaps, and differ by 14% of the gap. These results aren't independent: the hybrids start from r²SCAN's structures and spins, or from each other's, and try no other charge, and r²SCAN takes HSE06's band edges.", "formation_energy_from_the_elements_in_mid_gap": {"about": "The guest comes from its element at 0 K, and any atom that it replaces returns to its own, so no compound limits their chemical potentials. The Fermi level is in the middle of HSE06's gap, and each method has its own lowest charge there. The elements have r²SCAN's structures and magnetic orders in each method, but for weak moments and moves worth under 0.05 eV, and any change that r²SCAN found in a larger supercell is added in each. Unless it's noted otherwise, the r²SCAN and rev-vdW-DF2 values are VASP's, shifted by our DFT code's difference from it on single points in r²SCAN. The HSE06 value comes from the same code and supercells as its levels, with no dispersion forces. The rev-vdW-DF2 value comes from single points in VASP on r²SCAN's structures and spins, at each charge within 0.5 eV of the lowest in r²SCAN. HSE06's and rev-vdW-DF2's formation energies haven't been checked against measurements. HSE06's value rests on elemental Pt, and a hybrid is poorly suited to a metal with partly filled d bands.", "r²SCAN": {"program": "VASP, shifted towards our DFT code", "charge": 1, "energy_eV": 3.87}, "HSE06": {"program": "our DFT code", "charge": 1, "energy_eV": 3.83, "by_charge_with_fermi_level_at_valence_band_top_eV": {"+3": 0.74, "+2": 1.06, "+1": 2.31, "0": 4.46}}, "rev-vdW-DF2": {"program": "VASP, shifted towards our DFT code", "charge": 1, "energy_eV": 3.79}, "agreement": {"on_the_sign": "they agree", "spread_eV": 0.08, "spread_as_percent_of_the_mean_size": 2}}, "explaining_quantities": {"about": "These are for the first supercell, and the charges that came out stable, except those whose energy is only an estimate. Each functional relaxes from the last one's structure, and stops once it's predicted to gain under 8 meV more (16 in r²SCAN, after its first step), so distances may be a few hundredths of an Å off its own minimum, or still the last one's. One k-point can split bonds that should be equal, by as much as 6% for a soft centre in a narrow gap, and so a splitting of that size doesn't show a real distortion. A guest's move off its site may be false too. Orbitals are Kohn–Sham ones at the supercell's one k-point, which misses the band edges, and count from that functional's own valence-band top with no correction for the cell's charge, so they aren't transition levels. The nearest atoms needn't all be bonded.", "host_band_edges_on_r²SCAN's_structure_with_the_mean_potentials_aligned": {"r²SCAN": {"valence_band_top_eV": 0.0, "conduction_band_bottom_eV": 1.76}, "HSE06": {"valence_band_top_eV": -0.96, "conduction_band_bottom_eV": 2.07}}, "host_static_permittivity_in_r²SCAN_principal_values": [9.4, 9.4, 13.0], "r²SCAN": {"moments_and_shares": "within VASP's atomic spheres", "nearest_atoms_of_the_replaced_atom_Å": {"O": [1.97, 1.99, 1.99, 1.99]}, "by_charge": {"+3": {"nearest_atoms_Å": {"O": [1.92, 1.94, 1.95, 1.99, 2.06]}, "guest_off_its_site_Å": 0.22, "largest_move_of_a_host_atom_Å": 0.28, "the_cell's_moment_μB": 1, "moment_on_the_guest_μB": 0.43, "highest_filled_orbital": {"eV": -0.26, "percent_on_the_guest": 29}, "lowest_empty_orbital": {"eV": 0.48, "percent_on_the_guest": 46}}, "+2": {"nearest_atoms_Å": {"O": [1.99, 2.02, 2.04, 2.04, 2.06]}, "guest_off_its_site_Å": 0.17, "largest_move_of_a_host_atom_Å": 0.29, "the_cell's_moment_μB": 2, "moment_on_the_guest_μB": 0.99, "highest_filled_orbital": {"eV": 0.09, "percent_on_the_guest": 36}, "lowest_empty_orbital": {"eV": 1.18, "percent_on_the_guest": 54}}, "+1": {"nearest_atoms_Å": {"O": [2.04, 2.05, 2.05, 2.06, 2.23]}, "guest_off_its_site_Å": 0.33, "largest_move_of_a_host_atom_Å": 0.3, "the_cell's_moment_μB": 1, "moment_on_the_guest_μB": 0.55, "highest_filled_orbital": {"eV": 0.76, "percent_on_the_guest": 55}, "lowest_empty_orbital": {"eV": 1.78, "percent_on_the_guest": 59}}, "0": {"nearest_atoms_Å": {"O": [2.04, 2.05, 2.07, 2.08]}, "guest_off_its_site_Å": 0.51, "largest_move_of_a_host_atom_Å": 0.31, "the_cell's_moment_μB": 0, "highest_filled_orbital": {"eV": 1.15, "percent_on_the_guest": 66}, "lowest_empty_orbital": {"eV": 2.69, "percent_on_the_guest": 8}}}}, "HSE06": {"moments_and_shares": "Hirshfeld's and Voronoi's, in our DFT code", "nearest_atoms_of_the_replaced_atom_Å": {"O": [1.98, 2.0, 2.0, 2.0]}, "by_charge": {"+3": {"nearest_atoms_Å": {"O": [1.89, 1.9, 1.91, 1.97, 2.05]}, "guest_off_its_site_Å": 0.22, "largest_move_of_a_host_atom_Å": 0.29, "the_cell's_moment_μB": 1, "moment_on_the_guest_μB": 0.47, "highest_filled_orbital": {"eV": -0.09, "percent_on_the_guest": 27}, "lowest_empty_orbital": {"eV": 1.94, "percent_on_the_guest": 43}}, "+2": {"nearest_atoms_Å": {"O": [1.98, 1.99, 2.01, 2.01, 2.03]}, "guest_off_its_site_Å": 0.19, "largest_move_of_a_host_atom_Å": 0.3, "the_cell's_moment_μB": 2, "moment_on_the_guest_μB": 1.07, "highest_filled_orbital": {"eV": 0.24, "percent_on_the_guest": 33}, "lowest_empty_orbital": {"eV": 2.65, "percent_on_the_guest": 50}}, "+1": {"nearest_atoms_Å": {"O": [2.03, 2.03, 2.03, 2.03, 2.2]}, "guest_off_its_site_Å": 0.32, "largest_move_of_a_host_atom_Å": 0.32, "the_cell's_moment_μB": 1, "moment_on_the_guest_μB": 0.61, "highest_filled_orbital": {"eV": 0.96, "percent_on_the_guest": 48}, "lowest_empty_orbital": {"eV": 3.27, "percent_on_the_guest": 52}}, "0": {"nearest_atoms_Å": {"O": [2.02, 2.02, 2.05, 2.06]}, "guest_off_its_site_Å": 0.5, "largest_move_of_a_host_atom_Å": 0.34, "the_cell's_moment_μB": 0, "highest_filled_orbital": {"eV": 1.41, "percent_on_the_guest": 59}, "lowest_empty_orbital": {"eV": 4.02, "percent_on_the_guest": 3}}}}, "DD-RSH-CAM": {"moments_and_shares": "Hirshfeld's and Voronoi's, in our DFT code", "nearest_atoms_of_the_replaced_atom_Å": {"O": [1.99, 2.0, 2.0, 2.0]}, "by_charge": {"+4": {"nearest_atoms_Å": {"O": [1.79, 1.79, 1.79, 1.94, 2.05]}, "guest_off_its_site_Å": 0.19, "largest_move_of_a_host_atom_Å": 0.28, "the_cell's_moment_μB": 0, "highest_filled_orbital": {"eV": -0.22, "percent_on_the_guest": 0}, "lowest_empty_orbital": {"eV": 3.24, "percent_on_the_guest": 40}}, "+3": {"nearest_atoms_Å": {"O": [1.88, 1.89, 1.89, 1.97, 2.04]}, "guest_off_its_site_Å": 0.21, "largest_move_of_a_host_atom_Å": 0.29, "the_cell's_moment_μB": 1, "moment_on_the_guest_μB": 0.47, "highest_filled_orbital": {"eV": -0.07, "percent_on_the_guest": 24}, "lowest_empty_orbital": {"eV": 3.53, "percent_on_the_guest": 44}}, "+2": {"nearest_atoms_Å": {"O": [1.98, 1.99, 2.0, 2.0, 2.02]}, "guest_off_its_site_Å": 0.19, "largest_move_of_a_host_atom_Å": 0.31, "the_cell's_moment_μB": 2, "moment_on_the_guest_μB": 1.09, "highest_filled_orbital": {"eV": 0.27, "percent_on_the_guest": 32}, "lowest_empty_orbital": {"eV": 4.36, "percent_on_the_guest": 51}}, "+1": {"nearest_atoms_Å": {"O": [2.02, 2.03, 2.03, 2.03, 2.2]}, "guest_off_its_site_Å": 0.31, "largest_move_of_a_host_atom_Å": 0.33, "the_cell's_moment_μB": 1, "moment_on_the_guest_μB": 0.65, "highest_filled_orbital": {"eV": 1.13, "percent_on_the_guest": 46}, "lowest_empty_orbital": {"eV": 5.01, "percent_on_the_guest": 47}}, "0": {"nearest_atoms_Å": {"O": [2.02, 2.02, 2.05, 2.07]}, "guest_off_its_site_Å": 0.5, "largest_move_of_a_host_atom_Å": 0.34, "the_cell's_moment_μB": 0, "highest_filled_orbital": {"eV": 1.63, "percent_on_the_guest": 56}, "lowest_empty_orbital": {"eV": 5.5, "percent_on_the_guest": 2}}}}}, "structure": {"host": {"relaxed_in": "r²SCAN", "relaxed_by": "our DFT code", "cell": {"a": 3.311, "c": 25.765}, "sites": [["Zn", "3a", 0, 0, 0], ["In", "3a", 0, 0, 0.2157], ["Ga", "3a", 0, 0, 0.4317], ["O", "3a", 0, 0, 0.0977], ["O", "3a", 0, 0, 0.3553], ["O", "3a", 0, 0, 0.5074], ["O", "3a", 0, 0, 0.9235]], "starting_structure": "a calculated one from the Materials Project"}, "defect_in_r²SCAN": {"supercell_vectors_Å": [[-4.966, -8.601, 0.0], [4.966, -8.601, 0.0], [-1.655, -4.779, 8.588]], "the_16_nearest_atoms_from_the_guest_by_charge_Å": {"+3": [["O", -1.64, -0.96, 0.25], ["O", 1.76, -0.77, 0.32], ["O", 0.2, 1.91, 0.3], ["O", 0.04, 0.02, -1.99], ["O", 0.03, 0.01, 2.06], ["Ga", -1.65, -0.96, 2.46], ["Ga", 0.11, 2.0, 2.42], ["Ga", 1.79, -0.91, 2.44], ["Zn", 1.75, -2.86, -0.2], ["Zn", -3.36, 0.1, -0.25], ["Zn", -1.58, -2.97, -0.21], ["Zn", -1.62, 2.97, -0.2], ["Zn", 1.88, 2.95, -0.2], ["Zn", 3.49, 0.13, -0.25], ["In", -1.6, -0.93, -3.22], ["In", 0.09, 1.97, -3.18]], "+2": [["O", -0.02, 0.01, -1.99], ["O", 1.72, -0.99, 0.37], ["O", -0.05, 2.0, 0.36], ["O", -1.76, -0.96, 0.36], ["O", -0.01, 0.01, 2.06], ["Ga", 1.69, -0.98, 2.44], ["Ga", -0.03, 1.99, 2.42], ["Ga", -1.74, -0.97, 2.42], ["Zn", 1.63, -2.94, -0.21], ["Zn", 3.36, 0.06, -0.21], ["Zn", 1.69, 2.92, -0.16], ["Zn", -1.68, -2.93, -0.16], ["Zn", -1.76, 2.94, -0.2], ["Zn", -3.43, 0.06, -0.2], ["In", -0.02, 1.95, -3.18], ["In", -1.7, -0.96, -3.18]], "+1": [["O", 0.14, -0.09, -2.04], ["O", 0.4, 1.98, 0.35], ["O", -1.51, -1.34, 0.35], ["O", 0.13, -0.08, 2.05], ["O", 1.9, -1.11, 0.38], ["Ga", 0.27, 1.87, 2.37], ["Ga", -1.49, -1.18, 2.37], ["Zn", -1.41, 2.76, -0.2], ["Zn", -3.1, -0.17, -0.2], ["Ga", 1.89, -1.1, 2.33], ["Zn", 2.06, 2.79, -0.25], ["Zn", -1.39, -3.18, -0.25], ["O", -3.03, 1.74, 0.36], ["Zn", 3.55, -0.11, -0.2], ["Zn", 1.87, -3.03, -0.2], ["In", 0.22, 1.79, -3.22]], "0": [["O", 0.61, 1.91, 0.37], ["O", -1.35, -1.49, 0.37], ["O", 0.25, -0.15, -2.05], ["O", 0.29, -0.17, 2.05], ["O", 2.29, -1.32, 0.44], ["Zn", -1.22, 2.59, -0.19], ["Zn", -2.86, -0.24, -0.19], ["Ga", 0.44, 1.77, 2.36], ["Ga", -1.31, -1.27, 2.36], ["Ga", 2.09, -1.21, 2.28], ["O", -2.9, 1.67, 0.38], ["Zn", 2.25, 2.68, -0.27], ["Zn", -1.2, -3.29, -0.27], ["O", -1.26, 2.67, -2.16], ["O", -2.94, -0.25, -2.16], ["In", 0.38, 1.69, -3.22]]}}}, "notes": {"on all the methods": ["Charges from +4 to 0 were calculated, in a supercell of 63 atoms whose images lie 9.9 Å apart. There, at one mean-value k-point, away from Γ, VASP relaxed 54 defect structures with PBEsol, and then, with r²SCAN, the best at each charge that the defect held. A relaxation stops, often at its first step in the second functional, once it is predicted to gain under 4 meV more in the first or 8 meV in the second (16 after its first step), and that gain is counted. One that runs out of steps may have up to 50 meV left. The size correction (after Kumagai and Oba) uses a static permittivity of 9.4 to 13.0 by axis. Of the structures in PBEsol, 28 began from random distortions, at charges of +4, +3, +2, +1 and 0. Where PBEsol left other forms near the best there, the lowest few were relaxed in r²SCAN too. Last, three in PBEsol began from the best structure of a nearby charge. That stage found no clearly lower state that is counted.", "Only the nearest neighbours are listed, so longer bonds may be left out.", "Every value leaves out spin–orbit coupling, which in r²SCAN narrows the host's gap by 0.02 eV (1%). It is strong in the 5d shell of Pt, so any level or spin that involves that shell is less sure.", "The host was relaxed with its symmetry kept. On a coarser k-mesh that both codes took, VASP's gap with the supercell's PAW files differs from our DFT code's in HSE06 by −0.051 eV (−1.7%), and in DD-RSH-CAM by −0.065 eV (−1.5%). The conduction-band bottom is set by our DFT code's gap, so depths below it from VASP's cells would change by as much against VASP's own.", "DD-RSH-CAM's share of exact exchange comes from the electronic permittivity in r²SCAN, and wasn't made self-consistent. Fitted to the screening in the random-phase approximation on r²SCAN's bands, its inverse range is 1.45 Å⁻¹.", "The search can still miss a lower structure. In 91 settled defects of a random sample, twelve further random starting structures at each charge that they held lowered the least energy at some Fermi level by over 0.1 eV in 11, in r²SCAN's first supercell. The median of those falls was 0.4 eV (17% of the gap), and the largest 1.9 eV. Counting unstable charges too, 27 of 424 states fell by over 0.1 eV. This record's values include no such further random structures.", "To scale any error here, 0.1 eV is 3.3% of this crystal's gap in HSE06. The tests and other runs of ours that the methods' notes cite mostly used earlier builds of the programs."], "on r²SCAN": ["Aligned by the mean electrostatic potential, HSE06's valence-band top lies 0.96 eV below r²SCAN's, and its conduction-band bottom 0.32 eV above r²SCAN's, whose gap is 1.76 eV with the supercell's settings. Unless it is said below, a deep level stays put while those edges move, so its depth changes by that edge's shift.", "With r²SCAN, VASP also relaxed the states that are stable or nearly so in a larger supercell, of 175 atoms whose images lie 12.8 Å apart, and corrected them likewise. That changed their energies by −0.16 eV at +3, −0.05 eV at +2, +0.01 eV at +1 and +0.03 eV at 0. One more state was run in that cell, but at a charge of +4, a filled level lies too near an empty one there to be sure that it holds its electrons, so its energy is less sure. The results include those changes, while the structures and the relaxation that follows a capture are the first cell's. Any other charge takes the change of the nearest one that was repeated. Counting from the valence-band top, the first cell alone gave (+3/+2) at 0.38 eV; (+2/+1) at 1.32 eV; (+1/0) at 2.22 eV. A still larger cell might move (+3/+2) by up to as much again, either way.", "At a charge of +2, with two unpaired electrons and 53% of the atoms' spin on one Pt, it has 5 O at 1.99 to 2.06 Å, where Zn had 4 O at 1.99 Å. At a charge of +1, with one unpaired electron and 84% of the atoms' spin on one Pt and one O, it has 5 O at 2.04 to 2.23 Å, where Zn had 4 O at 1.99 Å, and lies 0.3 Å off the site. At a charge of +3, with one unpaired electron and 45% of the atoms' spin on one Pt, it has 5 O at 1.92 to 2.06 Å, where Zn had 4 O at 1.99 Å. At a charge of 0, it has 4 O at 2.04 to 2.08 Å, where Zn had 4 O at 1.99 Å (of which 1 O is now 2.68 Å away), and lies 0.5 Å off the site.", "These energies put the crystal 22 meV per atom above its competing phases of other formulas, which is within the functional's error, so it is taken as level with them, which narrows the chemical potentials' range or fixes them.", "At a charge of +2 the defect can capture an electron from the conduction-band bottom, which frees 1.65 eV. The atoms then move, by 5.4 amu^½ Å in mass-weighted distance, and give 1.00 eV to phonons, so the emission peaks at 0.65 eV. Of that relaxation, 0.31 eV is the correction for the cell's size, mostly for the ions' polarisation beyond it. The motion and its forces are only those within the cell. By the forces that set off that motion, the phonons' mean energy is 52 meV. That makes the band 0.54 eV wide at half its height in the cold, and 0.61 eV at 300 K. The two states' parabolas cross 0.11 eV up, which is the classical barrier to capture without light. Any error in HSE06's gap passes into these energies. Stiff modes rule the phonons' mean energy, and far softer ones the atoms' motion, so that Huang–Rhys factor can't be trusted. This isn't the light of a transition within Pt's own d or f shells, which wasn't calculated. In our tests of an earlier version of this method in GaN, emission peaks were 0.15 to 0.9 eV too low, or 4 to 26% of its gap.", "Where Pt has a partly filled d or f shell, its levels are less sure, since r²SCAN misplaces such a shell. No run was made at a negative charge, since the search stops where PBEsol shows no level of the defect's own for more electrons, so such a state isn't ruled out.", "O₂ is taken as no richer than at 1000 K and 1 bar, and all else is at 0 K. With the Fermi level less than 0.52 eV above the valence-band top its energy is below zero, so it would form until it had pushed the Fermi level back.", "At a charge of +4, where it isn't stable, the last carriers may be the band's own, which only so small a cell holds near the defect. The size correction reaches 3.8 eV in the first supercell, so the energy at a charge of +4 and +3 is less sure. The level (+3/+2) lies inside r²SCAN's own valence band, and would leave the gap if it moved with that edge to HSE06's. HSE06 often makes so wide a gap too narrow, by a few tenths of an eV or, in the widest, by over 2 eV, so levels may lie further from one edge or both than is given, and one just inside the true gap may be missed. The edges' error also passes into the formation energies of charged states, and of those with a shallow or localised carrier.", "The chemical potentials rest on energies at 0 K in r²SCAN, by our DFT code, of the elements, the host and any competing phases, each relaxed within its symmetry and searched for lower magnetic states in small cells. Those phases were picked from lists of known and predicted crystals by earlier calculations and learned potentials' estimates, so one may have been missed. Unmeasured cells that seem to be only the host with a little of the guest weren't counted.", "The potentials depend on a compound of which our lists have no measured structure. If it isn't really so stable, the defect would usually cost less."], "on HSE06": ["Our DFT code then relaxed the perfect cell and five of the defect's structures in HSE06, on the same lattice. The perfect cell's atoms moved by up to 0.01 Å, which gained 0.02 eV, and the defect's structures were given the same moves beforehand. The valence-band top and the gap of 3.06 eV are HSE06's by our DFT code for the crystal's own cell, whose atoms were relaxed likewise, but on a k-mesh and with its symmetry kept. That widened the gap by 0.03 eV.", "At each structure's end our DFT code searched for a lower electronic state, with the net spin free. The atoms were held in that search, so it can miss a state that is lower only once they have moved. For the states that count it found none more than 0.03 eV lower.", "With r²SCAN, VASP also relaxed the states that are stable or nearly so in a larger supercell, of 175 atoms whose images lie 12.8 Å apart, and corrected them likewise. That changed their energies by −0.16 eV at +3, −0.05 eV at +2, +0.01 eV at +1 and +0.03 eV at 0. One more state was run in that cell, but at a charge of +4, a filled level lies too near an empty one there to be sure that it holds its electrons, so its energy is less sure. HSE06 wasn't run in that cell, and its energies at those charges are given the same changes. A still larger cell might move a level by up to as much again, either way. Any other charge takes the change of the nearest one that was repeated.", "As the Fermi level rises through the gap, the defect's charge goes from +3 to +2, then +1, then 0. (+3/+2) lies 0.32 eV above the valence-band top and 2.74 eV below the conduction-band bottom. (+2/+1) lies 1.24 eV above the valence-band top and 1.81 eV below the conduction-band bottom. (+1/0) lies 2.15 eV above the valence-band top and 0.91 eV below the conduction-band bottom. No negative state was found to be stable in the gap.", "Counting from the valence-band top, the study from r²SCAN's energies, in HSE06's gap of 3.03 eV on r²SCAN's structure, has (+3/+2) at 0.48 eV; (+2/+1) at 1.37 eV; (+1/0) at 2.25 eV.", "At a charge of +2, with two unpaired electrons and 53% of the atoms' spin on one Pt, it has 5 O at 1.98 to 2.03 Å, where Zn had 4 O at 1.99 Å. At a charge of +3, with one unpaired electron and 46% of the atoms' spin on one Pt, it has 5 O at 1.89 to 2.05 Å, where Zn had 4 O at 1.99 Å. At a charge of +1, with one unpaired electron and 61% of the atoms' spin on one Pt, it has 5 O at 2.03 to 2.20 Å, where Zn had 4 O at 1.99 Å, and lies 0.3 Å off the site. At a charge of 0, it has 4 O at 2.02 to 2.06 Å, where Zn had 4 O at 1.99 Å (of which 1 O is now 2.69 Å away), and lies 0.5 Å off the site.", "The defect's own relaxation in HSE06 gained 0.30 eV at +4, 0.12 eV at +3, 0.06 eV at +2, 0.05 eV at +1 and 0.06 eV at 0.", "At a charge of +2 the defect can capture an electron from the conduction-band bottom, which frees 1.81 eV. The atoms then move, by 4.2 amu^½ Å in mass-weighted distance, and give 1.05 eV to phonons, so the emission peaks at 0.76 eV. Of that relaxation, 0.33 eV is the correction for the cell's size, mostly for the ions' polarisation beyond it. The motion and its forces are only those within the cell. By the forces that set off that motion, the phonons' mean energy is 65 meV, and so the Huang–Rhys factor is 16. That makes the band 0.62 eV wide at half its height in the cold, and 0.67 eV at 300 K. The two states' parabolas cross 0.14 eV up, which is the classical barrier to capture without light. Any error in HSE06's gap passes into these energies. The two charges' structures weren't found in matching places and orientations, and copies that are alike in the crystal can differ in energy in this supercell at its one k-point. So the final state was relaxed again from its copy nearest the initial structure, and ended 0.06 eV higher. The forces lead towards that copy, so the relaxation and distance above are to it. Stiff modes rule the phonons' mean energy, so the Huang–Rhys factor is a lower bound. This isn't the light of a transition within Pt's own d or f shells, which wasn't calculated. This hybrid's light, as it's calculated here, wasn't checked against measurement.", "Where Pt has a partly filled d or f shell, its levels are less sure, since its starting structures and spins come from semilocal functionals, and a hybrid too can misplace such a shell. No run was made at a negative charge, since the search stops where PBEsol shows no level of the defect's own for more electrons, so such a state isn't ruled out.", "HSE06 often makes so wide a gap too narrow, by a few tenths of an eV or, in the widest, by over 2 eV, so levels may lie further from one edge or both than is given, and one just inside the true gap may be missed."], "on DD-RSH-CAM": ["Our DFT code then relaxed the perfect cell and five of the defect's structures in DD-RSH-CAM, on the same lattice. The perfect cell's atoms moved by up to 0.02 Å, which gained 0.06 eV, and the defect's structures were given the same moves beforehand. The valence-band top and the gap of 4.49 eV are DD-RSH-CAM's by our DFT code for the crystal's own cell, whose atoms were relaxed likewise, but on a k-mesh and with its symmetry kept. That widened the gap by 0.06 eV. DD-RSH-CAM's share of exact exchange falls from 100% at short range to 24% at long range, which is the inverse of the crystal's electronic permittivity, and is half way between at 0.3 Å.", "At each structure's end our DFT code searched for a lower electronic state, with the net spin free. The atoms were held in that search, so it can miss a state that is lower only once they have moved. For the states that count it found none more than 0.03 eV lower.", "With r²SCAN, VASP also relaxed the states that are stable or nearly so in a larger supercell, of 175 atoms whose images lie 12.8 Å apart, and corrected them likewise. That changed their energies by −0.16 eV at +3, −0.05 eV at +2, +0.01 eV at +1 and +0.03 eV at 0. One more state was run in that cell, but at a charge of +4, a filled level lies too near an empty one there to be sure that it holds its electrons, so its energy is less sure. DD-RSH-CAM wasn't run in that cell, and its energies at those charges are given the same changes. A still larger cell might move a level by up to as much again, either way. Any other charge takes the change of the nearest one that was repeated.", "As the Fermi level rises through the gap, the defect's charge goes from +4 to +3, then +2, then +1, then 0. (+4/+3) lies 0.33 eV above the valence-band top and 4.16 eV below the conduction-band bottom. (+3/+2) lies 1.08 eV above the valence-band top and 3.40 eV below the conduction-band bottom. (+2/+1) lies 2.18 eV above the valence-band top and 2.31 eV below the conduction-band bottom. (+1/0) lies 3.16 eV above the valence-band top and 1.33 eV below the conduction-band bottom. No negative state was found to be stable in the gap.", "Counting from the valence-band top, the study from r²SCAN's energies, in HSE06's gap of 3.0 eV, has (+3/+2) at 0.48 eV; (+2/+1) at 1.37 eV; (+1/0) at 2.25 eV. That puts (+3/+2) 2.54 eV, (+2/+1) 1.65 eV and (+1/0) 0.78 eV below HSE06's conduction-band bottom.", "At a charge of +2, with two unpaired electrons and 53% of the atoms' spin on one Pt, it has 5 O at 1.98 to 2.02 Å, where Zn had 4 O at 2.00 Å. At a charge of +3, with one unpaired electron and 64% of the atoms' spin on one Pt and one O, it has 5 O at 1.88 to 2.04 Å, where Zn had 4 O at 2.00 Å. At a charge of +1, with one unpaired electron and 64% of the atoms' spin on one Pt, it has 5 O at 2.02 to 2.20 Å, where Zn had 4 O at 2.00 Å, and lies 0.3 Å off the site. At a charge of +4, it has 5 O at 1.79 to 2.05 Å, where Zn had 4 O at 2.00 Å. At a charge of 0, it has 4 O at 2.02 to 2.07 Å, where Zn had 4 O at 2.00 Å (of which 1 O is now 2.70 Å away), and lies 0.5 Å off the site.", "The defect's own relaxation in DD-RSH-CAM gained 0.58 eV at +4, 0.24 eV at +3, 0.09 eV at +2, 0.08 eV at +1 and 0.08 eV at 0.", "At a charge of +2 the defect can capture an electron from the conduction-band bottom, which frees 2.31 eV. The atoms then move, by 4.0 amu^½ Å in mass-weighted distance, and give 1.18 eV to phonons, so the emission peaks at 1.13 eV. Of that relaxation, 0.34 eV is the correction for the cell's size, mostly for the ions' polarisation beyond it. The motion and its forces are only those within the cell. By the forces that set off that motion, the phonons' mean energy is 65 meV, and so the Huang–Rhys factor is 18. That makes the band 0.65 eV wide at half its height in the cold, and 0.71 eV at 300 K. The two states' parabolas cross 0.27 eV up, which is the classical barrier to capture without light. Any error in DD-RSH-CAM's gap passes into these energies. Stiff modes rule the phonons' mean energy, so the Huang–Rhys factor is a lower bound. This isn't the light of a transition within Pt's own d or f shells, which wasn't calculated. This hybrid's light, as it's calculated here, wasn't checked against measurement.", "Where Pt has a partly filled d or f shell, its levels are less sure, since its starting structures and spins come from semilocal functionals, and a hybrid too can misplace such a shell. No run was made at a negative charge, since the search stops where PBEsol shows no level of the defect's own for more electrons, so such a state isn't ruled out.", "In the study in r²SCAN, the last hole at a charge of +4 is bound hardly more deeply, if at all, than one that traps itself in the perfect crystal, which gains perhaps 0.25 eV with its self-interaction avoided. So it may belong or pass to the host, and that charge may not be stable. In our tests on oxides of Zn, Cd or main-group metals, DD-RSH-CAM's gap was usually wider than the measured one, in nine of them by 0.7 eV on average. So this gap may be too wide, and levels may lie nearer one edge or both than is given."]}, "run_times": ["HSE06 single point, with a search for lower states, in our DFT code (63 atoms): 171 s on 8 vCPUs (AMD EPYC).", "HSE06 relaxation, with a search for lower states, in our DFT code, 2 runs (63 atoms): 124 to 1,619 s each on 8 vCPUs (AMD EPYC, Intel Xeon).", "HSE06 band edges of the host in our DFT code (7 atoms): 11 s on 16 vCPUs (AMD EPYC).", "HSE06 relaxation of the host's own cell in our DFT code (7 atoms): 36 s on 8 vCPUs (AMD EPYC).", "HSE06 band edges of the host in our DFT code (7 atoms): 19 s on 8 vCPUs (AMD EPYC).", "HSE06 relaxation, with a search for lower states, in our DFT code, 2 runs (63 atoms): 20 to 25 s each on one H200.", "HSE06 relaxation, with a search for lower states, in our DFT code, 3 runs (63 atoms): 17 to 30 s each on one H100.", "DD-RSH-CAM single point, with a search for lower states, in our DFT code (63 atoms): 296 s on 8 vCPUs (AMD EPYC).", "DD-RSH-CAM relaxation, with a search for lower states, in our DFT code, 2 runs (63 atoms): 214 to 999 s each on 8 vCPUs (AMD EPYC).", "DD-RSH-CAM band edges of the host in our DFT code (7 atoms): 19 s on 16 vCPUs (AMD EPYC).", "DD-RSH-CAM relaxation of the host's own cell in our DFT code (7 atoms): 60 s on 8 vCPUs (AMD EPYC).", "DD-RSH-CAM band edges of the host in our DFT code (7 atoms): 63 s on 8 vCPUs (Intel Xeon).", "DD-RSH-CAM relaxation, with a search for lower states, in our DFT code, 4 runs (63 atoms): 25 to 64 s each on one H100.", "DD-RSH-CAM relaxation, with a search for lower states, in our DFT code (63 atoms): 41 s on one H200.", "HSE06 single point, with a search for lower states, in our DFT code (63 atoms): 30 s on one H200.", "DD-RSH-CAM single point, with a search for lower states, in our DFT code (63 atoms): 44 s on one H100.", "HSE06 single point of a reference in our DFT code, 2 runs (1 to 2 atoms): 17 to 28 s each on 8 vCPUs (AMD EPYC).", "r²SCAN single point, with a search for lower states, in our DFT code, 5 runs (63 atoms): 44 to 125 s each on 8 vCPUs (AMD EPYC).", "r²SCAN single point of a reference in our DFT code, 2 runs (1 to 2 atoms): 3 to 10 s each on 8 vCPUs (AMD EPYC).", "G₀W₀ of the host in our DFT code (7 atoms): 41 s on 16 vCPUs (AMD EPYC).", "G₀W₀ of a doped supercell in our DFT code (63 atoms): 50 s on 16 vCPUs (AMD EPYC)."]}